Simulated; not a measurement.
{"formula": "SrRe2O8", "space_group": "P-3m1", "property": "refractive index and optical absorption", "method": {"name": "r²SCAN+rVV10 by independent particles, moved to HSE06's gap, without excitons, local fields, phonons or spin–orbit coupling", "program": "dft", "known_error": "In our tests on 54 crystals with direct gaps over 1.2 eV, it missed the refractive index measured below the gap by 3% on average, while Abbe numbers were about a quarter too high, and absorption near the edge was often only half the measured."}, "notes": ["Local fields would lower the index and the absorption most for light polarised perpendicular to its layers. In our tests on four layered semiconductors, that index less the one within the layers was 0.2 to 0.6 too high, so a large birefringence may be half the real one, and a small one many times too small or of the wrong sign.", "The onsets share the error of HSE06's gap. In our tests on 35 oxides of early transition metals to which it gave over 4 eV, HSE06's gap was always wider than the measured one, mostly an edge of absorption, by 1.0 eV on average.", "The remaining notes are on the crystal's structure and ground state.", "The gap in r²SCAN+rVV10 is typically 20 to 30% too narrow, by our tests."], "caution": "The crystal's structure or ground state is in some doubt; see the notes after the results.", "values": {"refractive_index_at_long_wavelengths": 1.89, "electronic_permittivity": 3.59, "refractive_index_at_589_nm": 1.94, "refractive_index_at_589_nm_by_polarisation": {"across c": 1.93, "along c": 1.94}, "birefringence_at_long_wavelengths": 0.005, "birefringence_at_589_nm": 0.007, "abbe_number": 31, "onset_of_direct_absorption_at_1_per_μm_eV": 5.51, "onset_above_band_gap_eV": 0.0, "onset_of_direct_absorption_at_10_per_μm_eV": 5.65, "direct_absorption_at_589_nm_per_μm": 0, "efficiency_of_an_ideal_solar_cell_0.5_μm_thick_by_direct_absorption_percent": 0.0}, "structure": {"cell": {"a": 6.567, "c": 4.841}, "sites": [["Sr", "1a", 0, 0, 0], ["Re", "2d", "1/3", "2/3", 0.3692], ["O", "2d", "1/3", "2/3", 0.7226], ["O", "6i", 0.1883, 0.8117, 0.2606]], "relaxed_in": "r²SCAN+rVV10", "starting_structure": "a calculated one, made by putting other elements into a structure from the Materials Project or the Crystallography Open Database and relaxing it with the learned potential PET-OMat"}, "ground_state": {"method": "r²SCAN+rVV10", "program": "dft", "energy_above_hull_meV_per_atom": 32, "magnetic_order": "none"}, "notes_on_the_results": {"notes": ["Every transition is moved up by 1.09 eV, which makes the least direct gap 5.51 eV, as in HSE06. That is also its band gap.", "The transition across r²SCAN+rVV10's least direct gap, at A, is allowed: its Kane energy 2|p|²/m is 1.11 eV, as a mean over polarisations (0.64 across c and 2.0 along c). Several states lie at each end, and the Kane energy is summed over those at one end.", "Up to 13 eV, the mean ε₂, smoothed by 0.1 eV, has peaks of 7.9 at 6.5 eV, 3.7 at 8.2 eV, 6.1 at 10.1 eV and 4.7 at 11.5 eV.", "The remaining notes are on the crystal's structure and ground state.", "The crystal's relaxation moved far from the starting structure.", "The crystal lies 32 meV per atom above another structure of this formula, one built by analogy with a form of SrTc₂O₈, in space group R-3."]}, "run_times": {"this_property": ["HSE06 single point with band energies (11 atoms, 36 k-points, bands at 3 k-points): 10 s on 16 vCPUs (AMD EPYC).", "r²SCAN+rVV10 single point with independent-particle optics (11 atoms, 150 k-points, 97 bands, k·p interpolation between the k-points): 81 s on 4 vCPUs (Intel Xeon).", "r²SCAN+rVV10 single point with independent-particle optics (11 atoms, 150 k-points, 1 k-point for the optics, 36 empty bands): 31 s on 4 vCPUs (Intel Xeon).", "Together these used 10 vCPU-minutes."]}}